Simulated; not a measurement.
{"formula": "Y2CoC", "space_group": "Immm", "property": "one free layer's structure and bands, and the energy to peel it off the crystal", "method": {"name": "r²SCAN+rVV10", "program": "dft", "known_error": "Layers with moments or a Hubbard U are all but untested against measurement, and in our tests of r²SCAN+rVV10 on others its exfoliation energies lay within the wide scatter of measurements for three crystals and 35% under the one measurement for a fourth, and of gapless layers only graphene has been compared, whose work function it put 0.3 eV too low."}, "notes": ["The layer's values leave out spin–orbit coupling.", "The free layer keeps the order of spins that it has within the crystal, though the crystal as a whole is antiferromagnetic, and no other was tried.", "r²SCAN can give a metal moments that the real one lacks, so the layer's may be false, and so may the bands that it has with them.", "The layer was relaxed with about 14 Å of vacuum between its images, keeping its symmetry, and wasn't tested for distortions or unstable vibrations. Its cell is converged to about 0.3% by its stress, with any steps made between relaxations in fixed cells.", "The space group and the ground state are the bulk crystal's, as are the sizes of the errors in the later notes, though their warnings about the method hold for the layer too.", "The remaining notes are on the crystal's structure and ground state.", "r²SCAN puts the magnetic metals Cr, Fe and Co too low in energy beside many of their compounds, so one that has been made can seem unstable, most of all where that element is among its competing phases.", "A non-collinear magnetic order, of which none was calculated, may be lower.", "r²SCAN+rVV10 can give a metal moments that are too large, or that the real one lacks, and can choose the wrong order."], "caution": "Some of these results are doubtful; see the notes after them.", "structure": {"free_layer": {"layer_group_in_its_standard_setting": "pmmm", "cell": {"a": 3.476, "b": 3.648, "gamma": 90.0}, "columns": ["element", "x", "y", "height_Å", "moment_within_its_sphere_μB"], "atoms": [["Y", 0.0, 0.0, -1.652, -0.03], ["Y", 0.0, 0.0, 1.652, -0.03], ["Co", 0.5, 0.5, 0.0, -1.3], ["C", 0.5, 0.0, 0.0, -0.06]], "relaxed_in": "r²SCAN+rVV10"}, "bulk_crystal": {"cell": {"a": 3.523, "b": 3.643, "c": 12.623}, "sites": [["Y", "4i", 0, 0, 0.3661], ["Co", "2a", 0, 0, 0], ["C", "2d", 0.5, 0, 0.5]], "relaxed_in": "r²SCAN+rVV10", "starting_structure": "a calculated one from the Alexandria database"}}, "values": {"exfoliation_energy_meV_per_Å2": 120.6, "exfoliation_energy_meV_per_atom": 387, "layer_band_gap_eV": 0.0, "layer_states_at_fermi_level_per_eV_per_atom": 0.69, "layer_work_function_eV": 3.47, "layer_magnetic_order": "ferromagnetic", "layer_net_moment_μB_per_formula_unit": 2.07, "layer_thickness_between_outermost_nuclei_Å": 3.3, "layer_strain_when_freed_percent": {"least": -1.3, "greatest": 0.1}, "layer_spacing_in_the_crystal_Å": 6.31, "shortest_contact_between_layers_Å": 3.87}, "ground_state": {"method": "r²SCAN+rVV10", "program": "dft", "energy_above_hull_meV_per_atom": 48, "magnetic_order": "antiferromagnetic"}, "notes_on_the_results": {"notes": ["The shortest contact between the crystal's layers is Y–Y, which may be partly a chemical bond, unlike those in the van der Waals crystals of our tests."]}, "run_times": {"this_property": ["r²SCAN+rVV10 single point, 3 runs (8 atoms, 1,440 k-points, spin-polarised): 41 s to 2.0 min each on 16 vCPUs (AMD EPYC), summing to 4.2 min.", "r²SCAN+rVV10 single point, 2 runs (4 atoms, 240 k-points, spin-polarised, cell with vacuum): 19 to 21 s each on 4 vCPUs (AMD EPYC).", "r²SCAN+rVV10 relaxation in a fixed cell, 4 runs (4 atoms, 240 k-points, spin-polarised, cell with vacuum): from 14 s (3 steps) to 18 s (4 steps) on 16 vCPUs (AMD EPYC), summing to 64 s.", "r²SCAN+rVV10 single point with band energies (4 atoms, 240 k-points, bands at 222 k-points, spin-polarised, cell with vacuum): 23 s on 16 vCPUs (AMD EPYC).", "Together these used 92 vCPU-minutes."]}}